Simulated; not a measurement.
{"formula": "K2Li2SeS", "space_group": "P4mm", "property": "electric field gradients and quadrupole couplings", "method": {"name": "r²SCAN", "program": "dft", "known_error": "In our tests on 74 crystals, 83 quadrupole couplings of various elements lay typically 10% from the measured ones, and within 25% four times in five, though small ones can be far off."}, "notes": ["The gradients are for atoms at rest. Vzz is the tensor's principal value of largest size. A coupling is the size of eQVzz/h, for the isotope's tabulated quadrupole moment Q (Stone, IAEA, INDC(NDS)-0833, 2021). A site's number counts its element's sites in the structure's order.", "The remaining notes are on the crystal's structure and ground state.", "The gap in r²SCAN is typically 20 to 30% too narrow, by our tests."], "caution": "Some of these results are doubtful; see the notes after them.", "structure": {"cell": {"a": 4.404, "c": 7.097}, "sites": [["K", "1a", 0, 0, 0], ["K", "1b", 0.5, 0.5, 0.3196], ["Li", "2c", 0.5, 0, 0.6718], ["Se", "1a", 0, 0, 0.4733], ["S", "1b", 0.5, 0.5, 0.8536]], "relaxed_in": "r²SCAN", "starting_structure": "a calculated one from the Open Quantum Materials Database"}, "values": {"sites": {"K1": {"Vzz_1e21_V_per_m2": 0.44, "asymmetry": 0.0, "isotope": "39K", "quadrupole_coupling_size_MHz": 0.646, "highest_NQR_line_MHz": 0.323}, "K2": {"Vzz_1e21_V_per_m2": 0.54, "asymmetry": 0.0, "isotope": "39K", "quadrupole_coupling_size_MHz": 0.789, "highest_NQR_line_MHz": 0.394}, "Li": {"Vzz_1e21_V_per_m2": 0.066, "asymmetry": 0.93, "Vzz_axis": "along c", "isotope": "7Li", "quadrupole_coupling_size_MHz": 0.064, "highest_NQR_line_MHz": 0.036}, "Se": {"Vzz_1e21_V_per_m2": 2.88, "asymmetry": 0.0}, "S": {"Vzz_1e21_V_per_m2": 0.036, "asymmetry": 0.0, "isotope": "33S", "quadrupole_coupling_size_MHz": 0.06, "highest_NQR_line_MHz": 0.03}}}, "ground_state": {"method": "r²SCAN", "program": "dft", "energy_above_hull_meV_per_atom": 6, "magnetic_order": "none"}, "notes_on_the_results": {"notes": ["Where the asymmetry is near 1, Vzz's sign and axis say little."]}, "run_times": {"this_property": ["r²SCAN single point with electric field gradients (6 atoms, 294 k-points): 16 s on 4 vCPUs (Intel Xeon)."]}}